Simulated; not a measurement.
{"formula": "KSnP", "space_group": "R3m", "property": "band gap", "method": {"name": "HSE06, without phonons or spin–orbit coupling, but for the values that name the coupling", "program": "dft", "known_error": "In our tests on 150 semiconductors to which it gave 1 to 4 eV, HSE06 missed the measured gap by 0.3 eV on average, and was up to about 1 eV too narrow in ionic ones."}, "notes": ["HSE06's band edges were sought on its k-mesh, at points where the ground state's bands lie at or near their edges, and where its own levels pointed to a narrower gap. So a place that symmetry doesn't fix is usually taken from those bands, and is only rough.", "The change that spin–orbit coupling makes to the gap is from HSE06 made self-consistent with it.", "Coordinates of k are in the reciprocal axes of the conventional cell."], "caution": "The crystal's structure or ground state is in some doubt; see the notes after the results.", "structure": {"cell": {"a": 3.978, "c": 19.126}, "sites": [["K", "3a", 0, 0, 0], ["Sn", "3a", 0, 0, 0.4835], ["P", "3a", 0, 0, 0.2165]], "relaxed_in": "r²SCAN+rVV10", "starting_structure": "a calculated one from the Alexandria database"}, "values": {"band_gap_eV": 1.45, "gap_type": "indirect", "valence_top_at": "near k = (0.01, 0.04, 1.5)", "conduction_bottom_at": "near k = (0, 0.36, 0.34)", "least_direct_gap_eV": 1.56, "least_direct_gap_at": "zone-boundary point k = (0, 0, 1.5)", "band_gap_with_spin_orbit_eV": 1.41, "least_direct_gap_with_spin_orbit_eV": 1.55}, "ground_state": {"method": "r²SCAN+rVV10", "program": "dft", "energy_above_hull_meV_per_atom": 8, "band_gap_eV": 1.14, "band_gap_with_spin_orbit_eV": 1.11, "magnetic_order": "none"}, "notes_on_the_results": {"notes": ["The remaining notes are on the crystal's structure and ground state.", "The crystal lies 8 meV per atom above another structure of this formula, one built by analogy with a form of KSnAs, in space group P6_3mc."]}, "run_times": {"this_property": ["HSE06 single point with band energies, 2 runs (3 atoms): 11 s (49 k-points, bands at 3 k-points) and 13 s (196 k-points, bands at 4 k-points) on 16 vCPUs (Intel Xeon).", "HSE06+SOC single point with band energies (3 atoms, 49 k-points, bands at 3 k-points): 46 s on 16 vCPUs (Intel Xeon).", "Together these used 19 vCPU-minutes."]}}